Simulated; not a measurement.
{"formula": "Y6RuSn2", "space_group": "P-62m", "property": "relaxed structure and formation energy", "method": {"name": "r²SCAN", "program": "dft", "known_error": "On alloys and other crystals with few anions or none in our tests, it missed measured formation enthalpies by 0.05 eV per atom and volumes by 1.5% on average. Its competing phases and elements may have used any of our builds. Put on one zero, their energies agreed within 0.13 meV per atom in nine of ten, but about one magnetic run in fifty ended in another state."}, "notes": ["A learned potential took the relaxation's first steps, and DFT finished it. No distortion of lower symmetry was looked for, except any that an order of spins or orbitals brings, so the crystal may be unstable against one.", "The values with spin–orbit coupling rest on a further run, with no atom moved and the spins started along c. All the others leave it out.", "The hull is built from a list of measured and predicted phases of these elements, in the same method. Most of those were relaxed by a learned potential and then loosely by DFT, which in a few left the potential's cell as it was.", "In our tests the cohesive energies of 22 transition metals missed by 0.4 eV per atom on average, and a compound carries its elements' errors in proportion.", "The states at the Fermi level are averaged over about 0.1 eV.", "A label such as Y1 counts that element's sites, in the structure's order.", "The formation energy is relative to hcp Y (ferromagnetic in r²SCAN, unlike the real metal; the moments lower that metal by about 40 meV per Y atom), hcp Ru and grey Sn.", "Our list of phases has no other structure of this formula, so none was compared.", "r²SCAN puts grey tin, the reference for Sn, about 0.1 eV per atom too far below white tin, the metal (against the real difference in Mehl et al., arXiv:2010.07168). So a metal's formation energy can be about 0.1 eV too high for each Sn atom, as our fit to measured intermetallics also finds, with a wide scatter. That changes its energy above the hull only where elemental Sn is a competing phase."], "caution": "Some of these results are doubtful; see the notes after them.", "structure": {"cell": {"a": 8.161, "c": 4.317}, "sites": [["Y", "3f", 0.4027, 0, 0], ["Y", "3g", 0.76, 0, 0.5], ["Ru", "1a", 0, 0, 0], ["Sn", "2d", "1/3", "2/3", 0.5]], "relaxed_in": "r²SCAN", "before_relaxation": {"source": "a calculated one from the Alexandria database", "space_group": "P-62m", "cell": {"a": 8.142, "c": 4.334}, "sites": [["Y", "3f", 0.404, 0, 0], ["Y", "3g", 0.7604, 0, 0.5], ["Ru", "1a", 0, 0, 0], ["Sn", "2d", "1/3", "2/3", 0.5]]}}, "values": {"formation_energy_eV_per_atom": -0.597, "energy_above_hull_meV_per_atom": 44, "cohesive_energy_eV_per_atom": 4.77, "band_gap_eV": 0.0, "states_at_fermi_level_per_eV_per_atom": 0.47, "unenhanced_sommerfeld_coefficient_mJ_per_K2_per_mol_of_atoms": 1.1, "density_g_per_cm3": 5.81, "volume_Å3_per_atom": 27.67, "magnetic_order": "ferrimagnetic", "kind_of_order_is_decided_in_this_method": false, "net_moment_μB_per_formula_unit": 1.03, "formation_energy_with_spin_orbit_eV_per_atom": -0.598, "band_gap_with_spin_orbit_eV": 0.0, "states_at_fermi_level_with_spin_orbit_per_eV_per_atom": 0.47, "dimensions_of_bonding": 3, "is_polar": false, "nearest_neighbours_Å": {"Y–Ru": 2.91, "Y–Sn": 3.17}, "neighbours": {"Y1": "1 Ru at 3.29 Å, 4 Sn at 3.29 Å and 6 Y (4 at 3.59 and 2 at 3.63 Å)", "Y2": "2 Ru at 2.91 Å, 2 Sn at 3.17 Å and 8 Y (2 at 3.39, 4 at 3.59 and 2 at 3.63 Å)", "Ru": "9 Y (6 at 2.91 and 3 at 3.29 Å) [tricapped trigonal prism]", "Sn": "9 Y (3 at 3.17 and 6 at 3.29 Å)"}, "lowest_mixture_of_other_formulas": [{"formula": "Y5Sn3", "space_group": "P6_3/mcm", "share_of_atoms": 0.593, "formation_energy_eV_per_atom": -0.866, "structure_is_from": "the Materials Project"}, {"formula": "Y5Ru2", "space_group": "C2/c", "share_of_atoms": 0.259, "formation_energy_eV_per_atom": -0.323, "structure_is_from": "the Materials Project"}, {"formula": "Y3Ru", "space_group": "Pnma", "share_of_atoms": 0.148, "formation_energy_eV_per_atom": -0.293, "structure_is_from": "the Materials Project"}], "energy_above_that_mixture_meV_per_atom": 44}, "notes_on_the_results": {"notes": ["The magnetic order is undecided, since the lowest states are too close to rank with confidence. DFT often gives a metal weak moments that the real one lacks, so this one's may not be real."]}, "run_times": {"relaxation_and_ground_state": ["The learned potential PET-MAD, first guess at the structure, which DFT may not use (9 atoms): 14 s on 4 vCPUs (AMD EPYC).", "r²SCAN single point, 8 runs: from 17 s (9 atoms, 200 k-points, light settings) to 1.7 min (9 atoms, 432 k-points, spin-polarised) on 4 vCPUs (AMD EPYC), summing to 7.4 min.", "r²SCAN single point, 6 runs (spin-polarised): from 51 s (18 atoms, 100 k-points, light settings) to 3.0 min (36 atoms, 96 k-points, light settings) on 16 vCPUs (AMD EPYC), summing to 10 min.", "r²SCAN relaxation, 3 runs (spin-polarised): from 22 s (9 atoms, 225 k-points, 4 steps) to 2.1 min (18 atoms, 84 k-points, 9 steps) on 16 vCPUs (AMD EPYC), summing to 4.1 min.", "r²SCAN single point with band energies (9 atoms, 432 k-points, bands at 98 k-points, spin-polarised): 43 s on 16 vCPUs (AMD EPYC).", "r²SCAN single point with density of states (9 atoms, 112 k-points, 896-point k-mesh for the density of states, spin-polarised): 26 s on 16 vCPUs (AMD EPYC).", "r²SCAN+SOC single point with density of states (9 atoms, 112 k-points, 896-point k-mesh for the density of states): 44 s on 16 vCPUs (AMD EPYC).", "Together these used 4.8 vCPU-hours."]}}